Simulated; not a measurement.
{"formula": "Ca2MnO4", "space_group": "Cmce", "property": "altermagnetism and spin splitting", "method": {"name": "r²SCAN+U (U = 1.7 eV on Mn)", "program": "dft", "known_error": "Its classing of a given order agreed with a second analysis for all 137 antiferromagnets in our tests, and r²SCAN overstated the largest splitting by 40% in the one metal that we set against photoemission (Yang et al., arXiv:2405.12575)."}, "notes": ["These values belong to the calculated collinear order, which may well not be the real one, and another order would have others.", "In the calculated order, spins are opposed in all of the Mn–Mn pairs at 3.66 Å and in none at 5.17 Å. The real crystal's pattern can be another.", "The remaining notes are on the crystal's structure and ground state.", "In our tests on oxides, the gap in r²SCAN with a U missed measured ones by 0.5 eV on average, and was about as often too wide as too narrow.", "r²SCAN+U can choose the wrong magnetic order, or give one to a crystal that really has none."], "caution": "Some of these results are doubtful; see the notes after them.", "structure": {"cell": {"a": 12.067, "b": 5.169, "c": 5.169}, "sites": [["Ca", "8d", 0.3514, 0, 0], ["Mn", "4a", 0, 0, 0], ["O", "8d", 0.161, 0, 0], ["O", "8f", 0, 0.2053, 0.2947]], "relaxed_in": "r²SCAN+U (U = 1.7 eV on Mn)", "starting_structure": "a calculated one from the Alexandria database"}, "values": {"is_altermagnet": true, "largest_spin_moment_within_a_sphere_μB": 2.49, "wave_type": "d", "mean_splitting_in_the_top_1_eV_of_filled_states_eV": 0.028, "mean_splitting_in_the_bottom_1_eV_of_empty_states_eV": 0.02, "largest_splitting_in_those_filled_states_eV": 0.208, "is_clearly_below_other_sorts_of_order": false, "best_other_order_less_best_altermagnet_meV_per_magnetic_atom": 0.0}, "measured": ["Measured on Ca2MnO4 (K2NiF4 type): ordered moment 2 μB (for Mn, neutron diffraction)."], "ground_state": {"method": "r²SCAN+U", "program": "dft", "energy_above_hull_meV_per_atom": 0, "magnetic_order": "antiferromagnetic"}, "notes_on_the_results": {"notes": ["It is an altermagnet, of d-wave type. No translation or inversion takes one spin's atoms to the other's, but a twofold rotation does. So the two spins' bands are split, with a sign that changes across two surfaces through Γ. Of the orders that were searched, the best that isn't an altermagnet lies within 0.5 meV per Mn of it, which is too close to rank. That compares the best order of each sort on the structure and k-points of the search's rougher runs, and so leaves out what each gains by relaxing. The two oppose about the same shares of the near pairs of spins, so a list of orders by those shares may show them as one. An order that alternates from cell to cell is no altermagnet. For each of the 5 distinct ways to double the cell, the one that is most like this order was also run, with no atom moved from this order's own relaxed structure. The lowest of those, which alternates across the (100) planes, lies within 0.5 meV per Mn of it, which is too close to rank. The energy that is given for the best other order counts the lowest of the doubled cells too.", "The splittings leave out spin–orbit coupling, and are between each band and the same band of the other spin at its k-point. A mean splitting is over a mesh of 1,009 k-points that is skewed to keep off the planes where symmetry allows no splitting. The largest splitting found in the top 1 eV of the filled states is 0.21 eV, between −0.51 and −0.30 eV from the valence top, at a point near k = (0.94, 0.33, 0.16). Bands are paired in order of energy, which understates a splitting where they cross. Here k is in the reciprocal axes of the conventional cell.", "The remaining notes are on the crystal's structure and ground state.", "The crystal's relaxation began in space group Pbca with 28 atoms in the primitive cell, and ended within 0.03 Å of the higher symmetry of space group Cmce."]}, "run_times": {"this_property": ["r²SCAN+U single point with band energies (14 atoms, 216 k-points, bands at 504 k-points, spin-polarised): 81 s on 16 vCPUs (Intel Xeon).", "r²SCAN+U single point, 6 runs (spin-polarised): from 12 s (14 atoms, 192 k-points) to 32 s (28 atoms, 96 k-points) on 16 vCPUs, summing to 2.2 min.", "Together these used 56 vCPU-minutes."]}}